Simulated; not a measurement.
{"material": "amorphous Al₅₀Si₅₀ oxynitride with 28% N", "family": "silicate glasses and oxynitrides", "design": {"base": "Si", "second": "Al", "second_percent": 50, "third": null, "third_percent": 0, "fourth": null, "fourth_percent": 0, "nitrogen": 28}, "nominal_atomic_percent": {"Al": 19.72, "N": 16.96, "O": 43.6, "Si": 19.72}, "method": "One cell of this glass, which learned potentials quenched from the melt and DFT then relaxed. One cell's values scatter about the glass's. Springs kept the hot anions from pairing. So fast a quench leaves more disorder than a real glass has, and the composition may really crystallise or unmix. VASP then calculated the cells in r²SCAN+rVV10 at one k-point, without spin. A cell counts as relaxed if no force is over 0.15 eV/Å. A learned potential proposes how the ions follow a strain or a field, and directions in which it slides are pinned. That can leave one cell's modulus a fifth too high. The moduli are Voigt's averages, an upper bound. Neighbours are counted within 1.32 times the cation's usual distance to its three nearest anions, and their means are over the cations. The mean bond length averages each kind of bond's median. The formation energy is from the elements' crystals and molecules, whose runs had their own cutoff and k-meshes, with no correction. The electrons' responses are plain r²SCAN's. The spectrum is of independent electrons on a finer mesh, with the empty bands raised by HSE06's shift. Tauc's line is fitted where α is 30,000 to 200,000 per cm, and no gap is given where it ends well below the cells' lowest transitions. The index is at 633 nm, from ε∞ in a finite field, with that spectrum's dispersion.", "check_against_measurements": {"summary": "Against measurements on dense films and bulk glasses of oxides and oxynitrides, this method's mean error, and its root-mean-square error in a change, were: density 1% low and 5% (45 cases); Young's modulus 18% low and 21% (29 cases); index 1% high and 3% (34 cases); dielectric constant κ 3% low and 37% (76 cases); Tauc gap 13% low and 23% (31 cases, and 1 with no value). Over amorphous materials of all sorts, they were 1% high and 2% for 50 bond lengths, and 1% high and 13% for 53 coordination numbers. No formation energy or thermal conductivity was compared.", "properties": {"density": {"bar": "met", "least_change_taken_as_resolved": "12%"}, "Young's modulus": {"bar": "missed, with an error in a change of 21% (23% among films), against a bar of 11% and 64% for predicting no change", "least_change_taken_as_resolved": "26%"}, "refractive index": {"bar": "missed, with an error in a change of 4.1% among films, against a bar of 3.5% and 19% for predicting no change", "least_change_taken_as_resolved": "7%"}, "dielectric constant κ": {"bar": "missed, with an error in a change of 37% (45% among films), against a bar of 15% and 90% for predicting no change", "least_change_taken_as_resolved": "45%"}, "Tauc gap": {"bar": "missed, with an error in a change of 23%, against a bar of 9% and 39% for predicting no change", "least_change_taken_as_resolved": "26%"}, "mean bond length": {"bar": "missed, with an error in a change of 2.7% among films, against a bar of 2% and 22% for predicting no change", "least_change_taken_as_resolved": "4%"}, "mean coordination number": {"bar": "missed, with an error in a change of 13% (15% among films), against a bar of 10% and 69% for predicting no change", "least_change_taken_as_resolved": "17%"}}}, "atoms_in_the_cell": {"Al": 19, "N": 17, "O": 43, "Si": 20}, "density_g_per_cm3": 2.891, "youngs_modulus_gpa": 143.116, "mean_coordination": 4.128, "mean_bond_length_angstrom": 1.752, "formation_energy_ev_per_atom": -2.474, "bulk_modulus_gpa": 102.97, "shear_modulus_gpa": 56.418, "failures": [], "structure_from_the_learned_potential": {"cubic_cell_side_angstrom": 10.481, "positions_angstrom": {"Al": [[3.454, 9.569, 4.196], [7.185, 2.235, 6.747], [3.265, 0.448, 8.079], [0.18, 5.58, 1.425], [2.697, 8.031, 7.265], [9.759, 2.466, 7.157], [8.527, 5.483, 6.39], [6.625, 8.938, 10.456], [10.403, 10.326, 0.706], [4.929, 0.295, 1.954], [5.438, 6.144, 7.45], [3.034, 5.786, 1.934], [1.418, 4.044, 3.939], [10.39, 2.431, 2.248], [6.653, 0.332, 3.94], [8.085, 7.628, 8.192], [8.397, 10.337, 8.708], [0.203, 6.677, 9.091], [8.004, 6.223, 3.2]], "N": [[0.81, 1.998, 6.329], [6.956, 9.056, 8.593], [6.254, 6.268, 2.682], [4.705, 5.956, 5.762], [8.476, 3.585, 6.145], [0.664, 5.283, 10.155], [1.508, 4.21, 7.701], [2.449, 0.113, 9.758], [7.925, 9.447, 4.237], [9.171, 7.434, 9.592], [6.147, 8.324, 6.029], [4.539, 8.035, 3.629], [5.532, 9.166, 1.351], [9.192, 0.036, 2.031], [9.063, 6.336, 1.778], [3.757, 1.588, 1.326], [8.876, 2.428, 0.821]], "O": [[0.935, 1.216, 1.242], [2.899, 3.669, 5.518], [6.696, 1.058, 2.24], [8.23, 4.948, 10.177], [9.215, 2.41, 3.567], [4.085, 6.892, 1.217], [1.853, 2.748, 10.004], [8.465, 1.164, 7.475], [2.848, 5.198, 3.675], [1.245, 2.275, 3.698], [2.336, 9.256, 2.846], [4.831, 2.75, 9.852], [5.844, 3.637, 1.583], [2.532, 0.369, 5.004], [4.545, 7.699, 8.007], [7.096, 1.805, 4.953], [0.532, 4.142, 2.357], [8.237, 6.692, 4.957], [7.269, 2.976, 8.991], [7.672, 0.133, 10.38], [10.349, 0.159, 4.567], [2.008, 9.723, 7.517], [3.548, 8.531, 5.78], [7.551, 4.346, 3.64], [6.869, 7.208, 0.165], [1.95, 6.634, 6.583], [8.773, 8.477, 6.77], [4.817, 10.333, 7.642], [0.458, 4.875, 5.175], [10.363, 8.419, 3.254], [10.016, 5.941, 7.354], [3.347, 4.272, 1.18], [0.787, 8.848, 0.785], [5.637, 2.747, 7.193], [1.47, 6.689, 2.047], [5.06, 3.949, 3.986], [7.282, 6.195, 7.454], [9.873, 3.182, 8.879], [3.206, 2.078, 7.648], [4.911, 0.184, 3.759], [1.476, 7.898, 8.851], [10.213, 10.183, 9.307], [5.224, 4.932, 8.611]], "Si": [[2.345, 1.403, 0.372], [4.422, 3.126, 0.906], [1.202, 8.322, 2.27], [4.785, 7.576, 5.168], [8.036, 1.021, 1.287], [8.155, 3.053, 4.501], [0.94, 5.429, 6.613], [2.175, 2.908, 6.82], [1.321, 9.543, 9.056], [6.041, 4.612, 2.861], [7.789, 8.309, 5.487], [0.988, 3.904, 9.307], [5.598, 8.959, 7.555], [8.514, 3.4, 9.968], [5.186, 7.632, 2.132], [1.142, 1.105, 4.886], [3.959, 4.756, 4.848], [9.469, 9.756, 3.531], [5.662, 3.412, 8.663], [8.314, 6.502, 0.261]]}}, "structure_relaxed_by_dft": {"cubic_cell_side_angstrom": 10.474, "positions_angstrom": {"Al": [[3.458, 9.561, 4.198], [7.176, 2.239, 6.759], [3.261, 0.454, 8.062], [0.179, 5.583, 1.432], [2.7, 8.028, 7.248], [9.754, 2.463, 7.16], [8.516, 5.477, 6.387], [6.614, 8.951, 10.445], [10.392, 10.315, 0.697], [4.922, 0.296, 1.967], [5.41, 6.125, 7.47], [3.029, 5.777, 1.912], [1.431, 4.037, 3.936], [10.385, 2.432, 2.248], [6.652, 0.332, 3.952], [8.063, 7.611, 8.187], [8.398, 10.317, 8.693], [0.195, 6.675, 9.083], [7.995, 6.221, 3.205]], "N": [[0.81, 1.999, 6.327], [6.941, 9.051, 8.584], [6.244, 6.255, 2.678], [4.699, 5.945, 5.767], [8.475, 3.58, 6.148], [0.662, 5.288, 10.155], [1.515, 4.224, 7.692], [2.446, 0.121, 9.744], [7.925, 9.439, 4.233], [9.152, 7.432, 9.586], [6.147, 8.32, 6.019], [4.535, 8.012, 3.617], [5.515, 9.167, 1.349], [9.186, 0.028, 2.028], [9.056, 6.341, 1.782], [3.747, 1.586, 1.34], [8.873, 2.427, 0.82]], "O": [[0.926, 1.218, 1.237], [2.885, 3.663, 5.496], [6.694, 1.05, 2.246], [8.199, 4.949, 10.176], [9.2, 2.392, 3.56], [4.075, 6.888, 1.195], [1.852, 2.746, 9.992], [8.463, 1.161, 7.472], [2.862, 5.189, 3.655], [1.239, 2.269, 3.693], [2.357, 9.257, 2.83], [4.842, 2.71, 9.85], [5.846, 3.616, 1.583], [2.536, 0.368, 5.007], [4.529, 7.694, 7.993], [7.094, 1.799, 4.963], [0.538, 4.14, 2.355], [8.237, 6.691, 4.96], [7.266, 2.977, 8.976], [7.673, 0.132, 10.368], [10.34, 0.157, 4.573], [2.011, 9.715, 7.507], [3.557, 8.531, 5.767], [7.552, 4.342, 3.645], [6.854, 7.222, 0.186], [1.935, 6.65, 6.551], [8.765, 8.479, 6.783], [4.816, 10.338, 7.625], [0.457, 4.874, 5.16], [10.375, 8.414, 3.255], [10.003, 5.94, 7.353], [3.35, 4.262, 1.167], [0.795, 8.841, 0.777], [5.631, 2.79, 7.177], [1.475, 6.686, 2.057], [5.065, 3.932, 3.987], [7.259, 6.179, 7.446], [9.867, 3.19, 8.872], [3.211, 2.088, 7.643], [4.914, 0.168, 3.769], [1.479, 7.885, 8.839], [10.207, 10.17, 9.295], [5.196, 4.931, 8.653]], "Si": [[2.342, 1.403, 0.373], [4.422, 3.108, 0.908], [1.216, 8.319, 2.266], [4.788, 7.563, 5.156], [8.032, 1.02, 1.288], [8.157, 3.044, 4.507], [0.937, 5.436, 6.598], [2.173, 2.911, 6.816], [1.328, 9.529, 9.05], [6.044, 4.599, 2.858], [7.792, 8.31, 5.487], [0.994, 3.914, 9.301], [5.59, 8.955, 7.539], [8.511, 3.403, 9.963], [5.18, 7.626, 2.11], [1.143, 1.103, 4.888], [3.961, 4.747, 4.842], [9.467, 9.748, 3.528], [5.655, 3.412, 8.67], [8.298, 6.506, 0.272]]}}, "run_times": ["melt and quench on the learned potential PET-MAD-S 1.6 (with VASP's single points, to correct its pressure), 6 runs (99 to 101 atoms): 4,820 to 10,367 s each on 4 vCPUs (AMD EPYC, Intel Xeon).", "r²SCAN+rVV10 relaxation in VASP, 6 runs (99 to 101 atoms): 180 to 293 s each on 16 vCPUs (AMD EPYC, Intel Xeon).", "r²SCAN response to a field in VASP, 4 runs (99 to 101 atoms): 464 to 1,090 s each on 16 vCPUs (AMD EPYC, Intel Xeon).", "r²SCAN+rVV10 force constants in VASP, 4 runs (99 to 101 atoms): 348 to 818 s each on 16 vCPUs (AMD EPYC, Intel Xeon).", "r²SCAN+rVV10 elastic constants in VASP, 6 runs (99 to 101 atoms): 590 to 1,012 s each on 16 vCPUs (AMD EPYC, Intel Xeon).", "HSE06 levels in VASP, 4 runs (99 to 101 atoms): 73 to 134 s each on 16 vCPUs (AMD EPYC, Intel Xeon).", "r²SCAN optical spectrum in VASP, 4 runs (99 to 101 atoms): 412 to 694 s each on 16 vCPUs (AMD EPYC)."]}